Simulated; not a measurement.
{"formula": "AgAu14Ga", "space_group": "Amm2", "property": "orbital make-up of the electronic states", "method": {"name": "r²SCAN, with Löwdin's projections of the states", "program": "our DFT code", "known_error": "In our tests on 61 crystals, our DFT code and VASP agreed within 0.05 eV on a centre and 1 point on a share nine times in ten, but another choice of orbitals often changes a share by 10 to 60% of itself, and typically moves a centre by 0.1 eV, or by 0.3 for an early metal's d and 0.7 for a metal's p."}, "notes": ["Our DFT code projects the states on free atoms' orbitals, made orthogonal by Löwdin's method, and our own script averages over energy, so counts and shares are approximate.", "A shell's centre is the mean energy of the middle 80% of its filled states, over all its element's atoms, and its marks are the means around their 10% and 90% points. Its count includes its share of the bonds, so a formally empty shell has one too.", "Energies are from the Fermi level, and states are counted down to −12 eV, or −17 for Ga 4s and Ga 4p. A shell may have gaps between its marks, so its centre is a mean and needn't be a level. Weight in a distant band can pull a mark far out, and the centre too.", "Densities of states are of both spins, and are converged to about 5%, except beside narrow peaks and in dips. Those at the Fermi level are averaged over about 0.1 eV, so beside a steep edge they take in its tail.", "These states are calculated without spin–orbit coupling, which would split Au 5d."], "caution": "Some of these results are doubtful; see the notes after them.", "structure": {"cell": {"a": 9.522, "b": 5.865, "c": 9.987}, "sites": [["Ag", "2a", 0, 0, 0], ["Au", "2b", 0.5, 0, 0.1627], ["Au", "2b", 0.5, 0, 0.6623], ["Au", "4c", 0.2452, 0, 0.3328], ["Au", "4c", 0.2507, 0, 0.8322], ["Au", "4d", 0, 0.2492, 0.7504], ["Au", "4e", 0.5, 0.2484, 0.4134], ["Au", "8f", 0.2453, 0.2485, 0.5808], ["Ga", "2a", 0, 0, 0.5031]], "relaxed_in": "r²SCAN", "starting_structure": "a calculated one from the Alexandria database"}, "values": {"filled_shells": {"Ag 4d": {"electrons_per_atom": 9.8, "centre_eV": -4.89, "lower_mark_eV": -6.5, "upper_mark_eV": -3.1}, "Au 5d": {"electrons_per_atom": 9.8, "centre_eV": -4.36, "lower_mark_eV": -6.4, "upper_mark_eV": -2.4}, "Ga 4s": {"electrons_per_atom": 1.5, "centre_eV": -6.41, "lower_mark_eV": -9.4, "upper_mark_eV": -1.1}, "Ga 4p": {"electrons_per_atom": 2.5, "centre_eV": -4.27, "lower_mark_eV": -7.4, "upper_mark_eV": -0.5}}, "states_at_the_fermi_level_per_eV_per_atom": 0.31, "mean_states_per_eV_per_atom_in_ranges_from_the_fermi_level": {"−1.5 to 0 eV": 0.29, "−0.3 to 0 eV": 0.32, "0 to 0.3 eV": 0.29, "0 to 1.5 eV": 0.28}, "shares_at_the_fermi_level_percent": {"Au 5d": 28, "Ga 4p": 10, "Ga 4s": 2, "Ag 4d": 1, "the rest": 58}, "states_at_the_fermi_level_per_eV_per_atom_of_its_element": {"Ag 4d": 0.053, "Au 5d": 0.1, "Ga 4s": 0.12, "Ga 4p": 0.51}}, "ground_state": {"method": "r²SCAN", "program": "our DFT code", "energy_above_hull_meV_per_atom": 25, "magnetic_order": "none"}, "notes_on_the_results": {"notes": ["Within 1.5 eV of the Fermi level the density of states, per eV and atom and averaged over about 0.1 eV, is highest (0.37) at −0.70 eV. Within 1.5 eV of the Fermi level it is lowest (0.14) at −0.40 eV.", "The rest of the states lies in shells that aren't named, such as most elements' outer s, or in no orbital, as between the atoms. At the Fermi level it is so large that the named shells are a poor description. Most metals' empty p shells aren't projected on, so their neighbours' counts and shares take in part of that weight."]}, "run_times": {"this_property": ["Our DFT code, r²SCAN single point with density of states (16 atoms, 196 k-points, 1,183-point k-mesh for the density of states): 3.3 min on 16 vCPUs (Intel Xeon)."]}}